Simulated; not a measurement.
{"reaction": "[AlCl2(NH2)]2 → 2 AlCl2(NH2)", "what": "Splitting the dimer of amidodichloroaluminium, in the gas", "ligands": {"NH2": "amido"}, "about": "Each species is calculated as one uncharged molecule in vacuum, in its lowest form found, whatever its form in a real solid, liquid or vapour. Molecules are chosen to fill series, and some have never been made.", "series": ["Splitting the dimer of MCl2(NH2), in the gas", "Splitting the dimer of Al(NH2)Z2, in the gas", "Splitting the dimer of AlCl2Z, in the gas"], "method": {"program": "The DFT code, in Gaussian basis sets, with all electrons and scalar relativity (X2C).", "structures": "Shapes, conformers and spins were searched with the learned potential OrbMol-v2. The lowest few of each spin were then relaxed in PBE0-D3(BJ), which also gave the harmonic vibrations. That used x2c-TZVPPall on C and H, and the energies' basis on other atoms.", "energies": "Single points on those structures, each with a search for lower electronic states, in x2c-TZVPPall (quadruple zeta from K on) with added diffuse functions, and with no counterpoise correction. Open shells are unrestricted, and so is a singlet where that lowers it. Each species has the spin that is lowest in ωB97M-V, which is the main method. ωB97M(2) is a double hybrid.", "CCSD(T)": "On restricted Hartree–Fock orbitals, in x2c-TZVPPall, plus MP2's change on going to x2c-QZVPPall with added diffuse functions. Hf to Hg instead have cc-pwCVTZ-PP and cc-pwCVQZ-PP, with core potentials. The valence is correlated, with any shells just under it, and the rest is frozen. It isn't extrapolated to a complete basis.", "thermal_terms": "An ideal gas at 1 bar, of rigid rotors with PBE0-D3(BJ)'s unscaled harmonic vibrations. The entropy of modes under about 100 cm⁻¹ is damped by Grimme's formula. Only one conformer counts, so entropies and free energies of floppy molecules are rough. All the methods share these terms, and the spin–orbit shift.", "charges_and_bond_orders": "Intrinsic charges and spin populations come from the DFT code's own form of intrinsic atomic orbitals, and bond orders are Wiberg–Mayer indices in similar orbitals.", "spin_orbit_coupling": "Only degenerate radicals' first-order lowering is counted, from their PBE0 orbitals, or for a free atom from the DFT code's built-in PBE atom."}, "check_against_measurements": "This reaction counts as unchecked, as the check had too few cases like it. On 20 measured enthalpies of splitting dimers (halides of Li, Na, K, Al, Ga, In, Sn and Fe, and Al2Me6), ωB97M-V is off by a mean of 5 kJ/mol (3.1%), and passes the marks that were set beforehand.", "check_of_the_search": "Of 139 random reactions that were searched again, with 2.5 times the effort and other random starts, 0 of 263 species and 2 of 32 saddles came out over 4 kJ/mol lower. The largest fall in a barrier was 41 kJ/mol (13%). The reaction enthalpies moved by a mean of 0.1 kJ/mol (0.04%). That leaves out 1 whose repeat hadn't ended.", "products_less_reactants": {"enthalpy_at_298_K_kJ_per_mol": {"ωB97M-V": 275.5, "PBE0-D3(BJ)": 285.3, "r²SCAN-D4": 280.3, "ωB97M(2)": 276.6, "CCSD(T)": 276.6}, "agreement": "The 5 values agree on its sign. They span 10 kJ/mol, or 4% of ωB97M-V's.", "its_parts_kJ_per_mol": {"ωB97M-V electronic energy": 286.3, "spin–orbit shift": 0.0, "PBE0-D3(BJ) zero-point energy": -13.8, "heating to 298 K": 3.0}, "PBE0-D3(BJ)_entropy_at_298_K_J_per_mol_K": 208, "ωB97M-V_Gibbs_energy_at_1_bar_kJ_per_mol": {"298 K": 214, "500 K": 169, "700 K": 124}, "D3(BJ)_dispersion's_part_of_PBE0's_value_kJ_per_mol": 20.8}, "ceilings_on_the_rate": {"method": "A rough ceiling, as no path was searched: the equilibrium constant, times the rate at which the two products would rejoin if every collision of hard spheres 5 Å across did so, and at most kT/h. A barrier to rejoining, a change of spin or the need to line up makes the real rate lower, perhaps by powers of ten. It's the forward rate alone, in the high-pressure limit, so a small molecule at a reactor's pressure can be far slower, and a surface far faster. The rates aren't checked against measurements, and an error of 10 kJ/mol changes one 8-fold at 300 °C. The methods share their entropies, whose error can be tenfold too, and isn't in the spread.", "200 °C": {"log10_of_the_rate_per_s": {"ωB97M-V": -9.9, "PBE0-D3(BJ)": -11.0, "r²SCAN-D4": -10.4, "ωB97M(2)": -10.0, "CCSD(T)": -10.0}, "spread_across_methods_in_powers_of_ten": 1.1, "in_ωB97M-V": {"set_by": "the products' parting", "ΔH_kJ_per_mol": 275, "log10_of_the_prefactor_of_exp(−ΔH/RT)_per_s": 20.5}}, "300 °C": {"log10_of_the_rate_per_s": {"ωB97M-V": -4.5, "PBE0-D3(BJ)": -5.4, "r²SCAN-D4": -5.0, "ωB97M(2)": -4.6, "CCSD(T)": -4.6}, "spread_across_methods_in_powers_of_ten": 0.9, "in_ωB97M-V": {"set_by": "the products' parting", "ΔH_kJ_per_mol": 274, "log10_of_the_prefactor_of_exp(−ΔH/RT)_per_s": 20.5}}, "400 °C": {"log10_of_the_rate_per_s": {"ωB97M-V": -0.8, "PBE0-D3(BJ)": -1.5, "r²SCAN-D4": -1.1, "ωB97M(2)": -0.8, "CCSD(T)": -0.8}, "spread_across_methods_in_powers_of_ten": 0.8, "in_ωB97M-V": {"set_by": "the products' parting", "ΔH_kJ_per_mol": 273, "log10_of_the_prefactor_of_exp(−ΔH/RT)_per_s": 20.5}}}, "species": [{"species": "[AlCl2(NH2)]2", "name": "amidodichloroaluminium dimer", "formula": "H4Al2Cl4N2", "spin": "singlet", "starts_relaxed": {"by the learned potential": 64, "by DFT, until clearly higher": 1}, "in_PBE0-D3(BJ)": {"bonds_to_the_centre": [{"ligand": "Cl", "count": 4, "distances_Å": {"Al–Cl": 2.1}, "bond_order": 0.9, "relaxed_force_constant_N_per_m": 247, "ligand's_intrinsic_charge_e": -0.39}, {"ligand": "NH2", "count": 2, "binds": "bridging", "distances_Å": {"Al–N": [1.929, 1.929]}, "sum_of_those_bonds'_orders": 1.0, "ligand's_intrinsic_charge_e": -0.3}], "angles_degrees": {"Cl–Al–Cl": [121], "Cl–Al–N": [111], "N–Al–N": [88]}, "distance_between_the_centres_Å": 2.764, "bond_order_between_the_centres": 0.05, "centre's_charge_e": {"intrinsic": 1.08, "Bader": 2.45}, "dipole_moment_D": 0.0, "highest_filled_level_eV": -9.11, "orbital_gap_eV": 8.16, "zero_point_energy_kJ_per_mol": 166.9, "entropy_at_298_K_J_per_mol_K": 438, "strongest_harmonic_infrared_bands_[cm⁻¹,km/mol]": [[572, 204], [631, 94], [724, 346], [879, 466], [1565, 131]], "atoms_Å": "Al 0.000 0.000 0.000; Cl -1.153 0.675 1.620; Cl 0.868 -1.913 0.010; N 1.297 1.332 -0.513; H 1.341 2.135 0.104; H 2.243 0.981 -0.614; Al 0.382 1.656 -2.180; Cl 1.536 0.981 -3.801; Cl -0.485 3.568 -2.190; N -0.914 0.323 -1.667; H -1.860 0.675 -1.566; H -0.959 -0.480 -2.285"}}, {"species": "AlCl2(NH2)", "name": "amidodichloroaluminium", "formula": "H2AlCl2N", "spin": "singlet", "starts_relaxed": {"by the learned potential": 24, "by DFT, until clearly higher": 3}, "in_PBE0-D3(BJ)": {"bonds_to_the_centre": [{"ligand": "Cl", "count": 2, "distances_Å": {"Al–Cl": 2.081}, "bond_order": 0.94, "relaxed_force_constant_N_per_m": 270, "ligand's_intrinsic_charge_e": -0.37}, {"ligand": "NH2", "count": 1, "distances_Å": {"Al–N": 1.746}, "bond_order": 0.94, "relaxed_force_constant_N_per_m": 431, "ligand's_intrinsic_charge_e": -0.39}], "angles_degrees": {"Cl–Al–Cl": [120], "Cl–Al–N": [120]}, "centre's_charge_e": {"intrinsic": 1.13, "Bader": 2.42}, "dipole_moment_D": 2.25, "highest_filled_level_eV": -8.08, "orbital_gap_eV": 7.06, "zero_point_energy_kJ_per_mol": 76.6, "entropy_at_298_K_J_per_mol_K": 323, "strongest_harmonic_infrared_bands_[cm⁻¹,km/mol]": [[393, 144], [579, 68], [711, 183], [871, 128], [1558, 55]], "atoms_Å": "Al 0.000 0.000 0.000; Cl -0.448 1.103 -1.706; Cl 1.855 -0.925 0.185; N -1.181 -0.150 1.277; H -2.096 0.267 1.260; H -1.037 -0.666 2.128"}}], "notes_on_the_results": {"remarks": ["The dimer is bridged by 2 NH2."]}, "run_times": ["search over shapes, conformers and spins, with the learned potential OrbMol-v2, 2 runs (6 to 12 atoms): 26 to 140 s each on 4 vCPUs (AMD EPYC).", "PBE0-D3(BJ) relaxations and vibrations, in the DFT code (12 atoms): 264 s on 8 vCPUs (AMD EPYC).", "single points in four functionals, with PBE0's charges and bond orders, in the DFT code (12 atoms): 81 s on 8 vCPUs (AMD EPYC).", "PBE0-D3(BJ) relaxations and vibrations, in the DFT code (6 atoms): 92 s on 4 vCPUs (AMD EPYC).", "single points in four functionals, with PBE0's charges and bond orders, in the DFT code (6 atoms): 37 s on 4 vCPUs (AMD EPYC).", "CCSD(T) in a triple-zeta basis, and MP2 in a quadruple-zeta one, in the DFT code (12 atoms): 121 s on 16 vCPUs (AMD EPYC).", "CCSD(T) in a triple-zeta basis, and MP2 in a quadruple-zeta one, in the DFT code (6 atoms): 8 s on 8 vCPUs (AMD EPYC)."]}